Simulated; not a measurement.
{"formula": "Sc5AsSe4", "space_group": "Immm", "property": "surface energy and work function", "of": {"face": "(0 1 1)", "termination": "half a plane of Sc, with Se at 0.53 Å, Sc at 1.06 Å, Se at 1.58 Å, Sc at 2.12 Å and As at 2.62 Å beneath it as cut"}, "method": {"name": "r²SCAN on a slab", "program": "dft", "known_error": "In our r²SCAN tests, work functions were 0.2 eV too low on average and up to 0.7 (37 faces of 16 crystals), and five elements' mean surface energies within 21% of measurement; compounds' are untested."}, "notes": ["The surface stress is rough: in our test on one face of a metal, it went from 0.8 to 1.9 N/m with the mesh and the thickness.", "The cut leaves half of one plane on each side, and a face that ends in a whole plane can have very different values.", "The cut breaks 15.4 Sc–Se (2.73 to 2.75 Å) and 2.6 Sc–As (2.73 Å) bonds per nm², for the two new faces together.", "The slab is bare and stoichiometric. A learned potential (PET-OMat) chose its cut and starting positions, from which r²SCAN relaxed it. A reconstruction may have been missed, and no other thickness was tried."], "structure": {"cell": {"a": 3.865, "b": 5.454, "c": 19.349}, "sites": [["Sc", "2a", 0, 0, 0], ["Sc", "4i", 0, 0, 0.2013], ["Sc", "4i", 0, 0, 0.4045], ["As", "2d", 0.5, 0, 0.5], ["Se", "4j", 0.5, 0, 0.1011], ["Se", "4j", 0.5, 0, 0.3011]], "relaxed_in": "r²SCAN", "starting_structure": "a calculated one from the Alexandria database", "slab": {"atoms": 60, "thickness_A": 15.7, "surface_cell": {"a": 7.73, "b": 10.24, "gamma": 79.1}}}, "values": {"surface_energy_J_per_m2": 0.82, "work_function_eV": 2.63, "tensile_surface_stress_averaged_over_directions_N_per_m": 0.8, "outer_atoms_move_out_from_slab_middle_A": {"Sc": -0.36}}, "ground_state": {"method": "r²SCAN", "program": "dft", "energy_above_hull_meV_per_atom": 20, "magnetic_order": "none"}, "notes_on_the_results": {"notes": ["Another cut of this face gives 0.79 J/m², as the mean of its two sides."]}, "run_times": {"this_property": ["The learned potential PET-OMat, first guess at the structure, which DFT may not use (10 atoms): 12 s on 4 vCPUs (AMD EPYC).", "The learned potential PET-OMat, screening and relaxations of candidate slabs, 3 runs (at most 112 atoms): from 40 s (1 face) to 2.6 min (14 faces) on 16 vCPUs, summing to 4.1 min.", "r²SCAN relaxation in a fixed cell (40 atoms, 21 k-points, cell with vacuum, 5 steps): 40 s on 16 vCPUs (AMD EPYC).", "r²SCAN single point (40 atoms, 40 k-points, cell with vacuum): 4 s on one H100 GPU.", "r²SCAN single point (10 atoms, 960 k-points): 24 s on 16 vCPUs (AMD EPYC).", "r²SCAN relaxation in a fixed cell, 5 runs (cell with vacuum): from 24 s (20 atoms, 70 k-points, 4 steps) to 2.1 min (60 atoms, 20 k-points, 5 steps) on 16 vCPUs (AMD EPYC), summing to 5.4 min.", "r²SCAN single point, 9 runs: from 26 s (20 atoms, 140 k-points, cell with vacuum) to 2.4 min (60 atoms, 42 k-points, cell with vacuum) on 16 vCPUs (AMD EPYC), summing to 9.4 min.", "Together these used 5.3 vCPU-hours and 4 s of an H100.", "These runs were for 6 cuts of its faces together."]}}